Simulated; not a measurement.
{"formula": "Sr2Cu3O5", "space_group": "Cmmm", "property": "electronic permittivity and Born charges", "method": {"name": "HSE06 perturbation theory, with the ions held, on the structure from r²SCAN, in its magnetic order and averaged over that order's domains", "program": "dft", "known_error": "In our tests of HSE06 on 15 magnetic insulators, beside four in which it gave no value or didn't finish, the electronic permittivity was typically 6% from the measured one, and no crystal's mean error was much over 10%, except in two compounds of Eu, whose values were 20 and 51% too high."}, "notes": ["The indices and the reflectance, at normal incidence, hold well below the gap and above the vibrations, and the polarisability is by Clausius and Mossotti's relation. A single permittivity is a mean over directions, and the single index and the reflectance follow from the mean electronic permittivity. The principal indices are listed lowest first, and the birefringence is their spread.", "Tensors have x along a and y in the plane of a and b, and a Born tensor is that of the atom at its site's listed position, with a row for each direction of the field. An element's sites are numbered in the structure's order.", "The structure's stability wasn't tested in HSE06.", "The remaining notes are on the crystal's structure and ground state.", "r²SCAN can choose the wrong magnetic order, or give one to a crystal that really has none."], "caution": "Some of these results are doubtful; see the notes after them.", "structure": {"cell": {"a": 3.916, "b": 19.347, "c": 3.473}, "sites": [["Sr", "4i", 0, 0.1017, 0], ["Cu", "2c", 0.5, 0, 0.5], ["Cu", "4j", 0, 0.3009, 0.5], ["O", "2d", 0, 0, 0.5], ["O", "4j", 0, 0.203, 0.5], ["O", "4j", 0, 0.3998, 0.5]], "relaxed_in": "r²SCAN", "starting_structure": "a calculated one from the Materials Project"}, "values": {"electronic_permittivity": 4.7, "refractive_index": 2.17, "principal_refractive_indices": [1.849, 2.24, 2.381], "birefringence": 0.532, "reflectance_below_the_gap": 0.136, "electronic_polarisability_Å3_per_formula_unit": 17.3, "electronic_permittivity_tensor": [[5.67, 0, 0], [0, 5.02, 0], [0, 0, 3.42]], "born_charges_e": [{"site": "Sr", "mean": 2.51, "tensor": [[2.27, 0, 0], [0, 2.36, 0], [0, 0, 2.9]]}, {"site": "Cu1", "mean": 1.89, "tensor": [[2.75, 0, 0], [0, 2.6, 0], [0, 0, 0.33]]}, {"site": "Cu2", "mean": 1.86, "tensor": [[2.61, 0, 0], [0, 2.45, 0], [0, 0, 0.51]]}, {"site": "O1", "mean": -2.2, "tensor": [[-3.19, 0, 0], [0, -1.78, 0], [0, 0, -1.63]]}, {"site": "O2", "mean": -2.07, "tensor": [[-2.85, 0, 0], [0, -2.2, 0], [0, 0, -1.15]]}, {"site": "O3", "mean": -2.15, "tensor": [[-1.82, 0, 0], [0, -3.02, 0], [0, 0, -1.62]]}]}, "ground_state": {"method": "r²SCAN", "program": "dft", "energy_above_hull_meV_per_atom": 7, "magnetic_order": "antiferromagnetic"}, "notes_on_the_results": {"notes": ["Where the gap without exact exchange is narrow or closed, as it is here, HSE06's electronic permittivity can be far off.", "The remaining notes are on the crystal's structure and ground state.", "Learned potentials relaxed some other structures of this formula and put them higher, and DFT didn't calculate them, so one may still be lower.", "Without a U, the gap in r²SCAN of a compound with moments on an open d shell can be several times too narrow."]}, "run_times": {"this_property": ["HSE06 single point (20 atoms, 36 k-points, spin-polarised): 46 min on 16 vCPUs (AMD EPYC).", "HSE06 DFPT permittivity and Born charges with their ground state (20 atoms, 36 k-points, spin-polarised): 2.8 h on 16 vCPUs (AMD EPYC).", "Together these used 57 vCPU-hours."]}}